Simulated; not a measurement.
{"formula": "Sr2MgSi2O7", "space_group": "P-42_1m", "property": "Bader charges", "method": {"name": "r²SCAN, with Bader's analysis of the density", "program": "our DFT code", "known_error": "In our tests on over 100 crystals, our DFT code's and VASP's mean charges of an element differed by 0.01 e in the median, and by about 0.3 e at most, in perchlorates, where our DFT code's match a calculation with all the electrons."}, "notes": ["Sites are numbered by element in the order of the structure's list, and are given only where an element's atoms differ by 0.05 e or more.", "A Bader charge is not an oxidation state: in a salt it's usually smaller, and in an alloy it also counts how the atoms share the space.", "Our own script averages the atoms' charges, and gives any maximum of the density on a bond between two like atoms of a non-metal or metalloid to those atoms.", "The remaining notes are on the crystal's structure and ground state.", "The gap in r²SCAN is typically 20 to 30% too narrow, by our tests."], "caution": "The crystal's structure or ground state is in some doubt; see the notes after the results.", "structure": {"cell": {"a": 8.013, "c": 5.163}, "sites": [["Sr", "4e", 0.1654, 0.6654, 0.4922], ["Mg", "2a", 0, 0, 0], ["Si", "4e", 0.3612, 0.8612, 0.0561], ["O", "2c", 0, 0.5, 0.837], ["O", "4e", 0.3601, 0.8601, 0.7454], ["O", "8f", 0.0794, 0.1899, 0.8019]], "relaxed_in": "r²SCAN", "starting_structure": "a measured one from the Crystallography Open Database"}, "values": {"mean_charges_e": {"Sr": 1.67, "Mg": 1.75, "Si": 3.3, "O": -1.67}, "charges_of_unlike_sites_e": {"O1": -1.71, "O2": -1.64, "O3": -1.67}, "mean_basin_volumes_Å3": {"Sr": 17.1, "Mg": 5.0, "Si": 2.9, "O": 17.3}}, "ground_state": {"method": "r²SCAN", "program": "our DFT code", "energy_above_hull_meV_per_atom": 0, "magnetic_order": "none"}, "notes_on_the_results": {"notes": ["The remaining notes are on the crystal's structure and ground state.", "Learned potentials relaxed some other structures of this formula and put them higher, and DFT didn't calculate them, so one may still be lower."]}, "run_times": {"this_property": ["Our DFT code, r²SCAN single point with Bader charges (24 atoms, 175 k-points): 54 s on 4 vCPUs (Intel Xeon)."]}}